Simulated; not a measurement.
{"formula": "Sr2Ag2Al", "space_group": "C2/m", "property": "optical response and colour of a metal", "method": {"name": "r²SCAN", "program": "dft", "known_error": "In our tests on 21 metals, its reflectance near 633 nm missed the measured one by 4 percentage points in the median, but by 19 to 28 in copper, TiN and AuAl₂, and in an earlier test by 38 in VN."}, "notes": ["The spectrum is that of independent particles, without local fields or spin–orbit coupling. The free electrons' damping isn't calculated, but taken as 0.1 eV. The transitions between bands are smeared by 0.1 eV, and their lifetimes, which would smooth peaks and dips, are left out.", "A reflectance is a flat surface's at normal incidence, and the colour is that of its mirror reflection in daylight. They and ε are means over polarisations. The film is free-standing and has that mean ε, and the sunlight is AM1.5G. The sphere is far smaller than the wavelength, and a value for a range is a mean over photon energy. The dip is the lowest clear local minimum from 390 to 750 nm, and its place is only rough.", "r²SCAN puts the filled d bands of Ag too high, so any transitions from them begin too low, in a true metal by some tenths of an eV.", "The lowest plasmon is taken as the first energy at which ε₁ rises through zero with an ε₂ under 2, or under 5 if that zero is sharp. The strongest peak of energy loss can lie far higher. Over 8 eV ε₁ often grazes zero, so the plasmon can be many eV wide, and another zero could have counted. Its energy hasn't been tested against measurement."], "structure": {"cell": {"a": 11.926, "b": 4.667, "c": 11.455, "beta": 118.55}, "sites": [["Sr", "4i", 0.0027, 0, 0.3336], ["Sr", "4i", 0.1917, 0, 0.1156], ["Ag", "4i", 0.351, 0, 0.44], ["Ag", "4i", 0.5021, 0, 0.1258], ["Al", "4i", 0.2728, 0, 0.6282]], "relaxed_in": "r²SCAN", "starting_structure": "a calculated one from the Alexandria database"}, "values": {"unscreened_plasma_energy_of_free_electrons_eV": 2.99, "least_unscreened_plasma_energy_over_polarisations_eV": 2.3, "polarisation_of_plasmon_and_onset": "in the direction in which the crystal conducts best", "lowest_plasmon_eV": 8.88, "interband_onset_eV": null, "reflectance_percent": {"450 nm": 63, "550 nm": 59, "633 nm": 64, "650 nm": 65}, "permittivity_at_633_nm": {"ε1": -8.7, "ε2": 12}, "dip_in_reflectance": {"wavelength_nm": 550, "reflectance_percent": 59}, "interband_ε2": {"0.5 eV": 81, "0.75 eV": 48, "1 eV": 31, "1.25 eV": 25, "1.5 eV": 20, "2 eV": 11, "3 eV": 4.3, "5 eV": 3.2}, "plasmonic_quality_−ε1/ε2_at_633_nm": 0.74, "colour_CIELAB": {"L*": 82, "a*": 2, "b*": -2, "C*": 3}, "sunlight_absorbed_by_an_opaque_piece_percent": 34, "daylight_through_a_10_nm_film_percent": 36, "width_of_hyperbolic_range_eV": 0.0, "absorption_of_a_small_sphere_in_water_um2_per_um3": {"400 to 700 nm": 32, "700 to 1350 nm": 5.6}, "mean_interband_ε2_from_800_to_2500_nm": 38}, "ground_state": {"method": "r²SCAN", "program": "dft", "energy_above_hull_meV_per_atom": 32, "magnetic_order": "none"}, "notes_on_the_results": {"notes": ["The free electrons' plasma energy is 2.99 eV (3.4 along b, 3.2 at 56° from c and 2.3 at 28° from a). The plasmon is given for light polarised in the direction in which the crystal conducts best. That polarisation's ε₁ first rises through zero at 4.39 eV, but with an ε₂ of 2.7 that is too damped to count as a plasmon. With such a loss a zero counts only if its width is under a fifth of its energy, and this one's width is 2.17 eV. The lowest zero that is sharp, or has little loss, is the plasmon at 8.88 eV.", "Up to 8 eV, the mean ε₂ of the transitions between bands has a local peak of 3.5 at 5.4 eV. For light polarised in the direction in which the crystal conducts best, the ε₂ of the transitions between bands is already over 1 at 0.3 eV, the lowest energy that is looked at, so no onset is given. A clear window, in which it stays under 1 just above the plasmon, is looked for only where the plasmon lies under 5 eV.", "At 633 nm, depending on the polarisation, the reflectance runs from 60 to 68%, a contrast of 8 points.", "Between 0.5 and 5 eV, a small sphere of it in water absorbs with its most prominent peak at 3.80 eV, where its cross-section for each volume is 106 μm² per μm³ and ε is −2.5 + 2.5i for the polarisation that absorbs most. The sphere's plasmon needs ε₁ near −3.5 and a small ε₂.", "From 4.40 eV to 5.32 eV, ε₁ is negative for one polarisation and positive for another, and that is the widest of several such stretches. But to count as hyperbolic it has to be larger in size than ε₂ in both, and no such range is 0.05 eV wide. Within that stretch it comes nearest at 4.68 eV, where ε is −0.59 + 2.6i at 17° from c and 0.62 + 3.2i along b.", "The remaining notes are on the crystal's structure and ground state.", "Another structure of this formula, one from Alexandria in space group Immm, lies 26 meV per atom below the crystal."]}, "run_times": {"this_property": ["r²SCAN single point with independent-particle optics (10 atoms, 240 k-points, 120-point k-mesh for the optics, 159 bands, k·p interpolation between the k-points): 48 s on 16 vCPUs (Intel Xeon)."]}}